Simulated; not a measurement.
{"formula": "CsRb3Br4", "space_group": "Pm-3m", "property": "spin–orbit splittings at the band edges", "method": {"name": "r²SCAN with spin–orbit coupling", "program": "dft", "known_error": "In our tests on 11 semiconductors with no atom heavier than tellurium, r²SCAN's split-off energies were typically 5% under the measured ones (in Carrier and Wei, arXiv:cond-mat/0403409), while its gaps are usually too narrow, and its spin splittings have had only one test against measurement (Sakano et al., arXiv:1205.3005)."}, "notes": ["The bands, and so the gap, were made self-consistent with spin–orbit coupling, with no atom moved.", "The crystal has an inversion, which with time reversal keeps every level twofold, so no band's spins are split.", "The remaining notes are on the crystal's structure and ground state.", "The gap of a halide in r²SCAN+rVV10 is typically 25 to 35% too narrow, by our tests."], "caution": "The crystal's structure or ground state is in some doubt; see the notes after the results.", "structure": {"cell": {"a": 6.96}, "sites": [["Cs", "1a", 0, 0, 0], ["Rb", "3c", 0, 0.5, 0.5], ["Br", "1b", 0.5, 0.5, 0.5], ["Br", "3d", 0.5, 0, 0]], "relaxed_in": "r²SCAN+rVV10", "starting_structure": "a calculated one from the Open Quantum Materials Database"}, "values": {"r²SCAN_gap_without_the_coupling_eV": 4.83, "r²SCAN_gap_with_the_coupling_eV": 4.69, "valence_top_at": "Γ", "conduction_bottom_at": "Γ", "valence_spin_splitting_meV": 0, "valence_spin_splitting_coefficient_α_eV_Å": 0, "conduction_spin_splitting_meV": 0, "conduction_spin_splitting_coefficient_α_eV_Å": 0}, "ground_state": {"method": "r²SCAN+rVV10", "program": "dft", "energy_above_hull_meV_per_atom": 24, "magnetic_order": "none"}, "notes_on_the_results": {"notes": ["Without the coupling, the valence edge at Γ has three levels within 1.0 meV. With it, the second pair of levels there lies under 1 meV lower than the first, and the third 178 meV lower. The closest fit to one threefold level has a split-off energy of 178 meV. That doesn't count as a value, since without the coupling another level lies only 178 meV beyond them, and may be among those pairs.", "Without the coupling, the conduction edge isn't a threefold level that lies clear of the other bands, so it gets no split-off energy.", "The remaining notes are on the crystal's structure and ground state.", "The crystal's relaxation began in space group Pm with 8 atoms in the primitive cell, and ended within 0.03 Å of the higher symmetry of space group Pm-3m.", "Another structure of this formula, one from Alexandria in space group Cmmm, lies 5 meV per atom below the crystal."]}, "run_times": {"this_property": ["r²SCAN single point, 2 runs (8 atoms): 16 s (36 k-points) and 28 s (108 k-points) on 4 vCPUs (Intel Xeon).", "r²SCAN single point with band energies (8 atoms, 36 k-points, bands at 84 k-points): 11 s on 16 vCPUs (Intel Xeon).", "r²SCAN single point with band energies (8 atoms, 36 k-points, bands at 20 k-points): 19 s on 4 vCPUs (Intel Xeon).", "r²SCAN+SOC single point with band energies (8 atoms, 36 k-points, with a search for the band edges over many further k-points): 14 s on 16 vCPUs (Intel Xeon).", "Together these used 11 vCPU-minutes."]}}